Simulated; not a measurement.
{"formula": "Sr2Au2Bi", "space_group": "Cmmm", "property": "relaxed structure and formation energy", "method": {"name": "r²SCAN+rVV10", "program": "our DFT code"}, "notes": ["A learned potential took the relaxation's first steps, and DFT finished it. No distortion of lower symmetry was looked for, except any that an order of spins or orbitals brings, so the crystal may be unstable against one.", "The values with spin–orbit coupling rest on a further run, with no atom moved. All the others leave it out. In our tests on six compounds, our DFT code and VASP differed by 0.01 eV per atom on average in the coupling's effect on the formation energy.", "The hull is built from a list of measured and predicted phases of these elements, in the same method. Most of those were relaxed by a learned potential and then loosely by DFT, which in a few left the potential's cell as it was.", "In our tests the cohesive energies of 22 transition metals missed by 0.4 eV per atom on average, and a compound carries its elements' errors in proportion.", "Without spin–orbit coupling, which lowers free atoms of Tl, Pb, Bi and Po, the cohesive energy is too high.", "The states at the Fermi level are averaged over about 0.1 eV.", "The formation energy is relative to fcc Sr (ferromagnetic in r²SCAN+rVV10, unlike the real metal; the moments lower that metal by about 8 meV per Sr atom), fcc Au and rhombohedral Bi.", "Our list of phases has no other structure of this formula, so none was compared."], "structure": {"cell": {"a": 4.697, "b": 15.349, "c": 3.868}, "sites": [["Sr", "4i", 0, 0.127, 0], ["Au", "4j", 0, 0.2985, 0.5], ["Bi", "2c", 0.5, 0, 0.5]], "relaxed_in": "r²SCAN+rVV10", "before_relaxation": {"source": "a calculated one from the Open Quantum Materials Database", "space_group": "Cmmm", "cell": {"a": 4.756, "b": 15.506, "c": 3.941}, "sites": [["Sr", "4i", 0, 0.1271, 0], ["Au", "4j", 0, 0.2994, 0.5], ["Bi", "2c", 0.5, 0, 0.5]]}}, "values": {"formation_energy_eV_per_atom": -0.868, "energy_above_hull_meV_per_atom": 11, "cohesive_energy_eV_per_atom": 3.68, "band_gap_eV": 0.0, "states_at_fermi_level_per_eV_per_atom": 0.27, "unenhanced_sommerfeld_coefficient_mJ_per_K2_per_mol_of_atoms": 0.64, "density_g_per_cm3": 9.27, "volume_Å3_per_atom": 27.88, "magnetic_order": "none", "formation_energy_with_spin_orbit_eV_per_atom": -0.856, "band_gap_with_spin_orbit_eV": 0.0, "states_at_fermi_level_with_spin_orbit_per_eV_per_atom": 0.29, "dimensions_of_bonding": 3, "is_polar": false, "nearest_neighbours_Å": {"Au–Au": 2.78, "Au–Bi": 3.09, "Sr–Au": 3.25}, "neighbours": {"Sr": "6 Au (4 at 3.25 and 2 at 3.27 Å), 4 Bi at 3.61 Å and 3 Sr (2 at 3.87 and 1 at 3.90 Å)", "Au": "2 Au at 2.78 Å (115° apart), 1 Bi at 3.09 Å and 6 Sr (4 at 3.25 and 2 at 3.27 Å)", "Bi": "2 Au at 3.09 Å (180° apart) and 8 Sr at 3.61 Å"}, "shortest_distances_of_other_pairs_Å": {"Bi–Bi": 3.87}, "lowest_mixture_of_other_formulas": [{"formula": "SrAu2", "space_group": "Imma", "share_of_atoms": 0.4, "formation_energy_eV_per_atom": -0.754, "structure_is_from": "the Materials Project"}, {"formula": "Sr5AuBi3", "space_group": "P6_3/mcm", "share_of_atoms": 0.3, "formation_energy_eV_per_atom": -1.093, "structure_is_from": "our own calculations"}, {"formula": "SrAuBi", "space_group": "P6_3/mmc", "share_of_atoms": 0.3, "formation_energy_eV_per_atom": -0.83}], "energy_above_that_mixture_meV_per_atom": 11}, "notes_on_the_results": {"notes": ["The relaxed crystal is itself among the listed phases, one from OQMD.", "No lower state came from starting with parallel spins."], "on_the_method": {"known_error": "On compounds with a large volume per atom in our tests, it missed measured formation enthalpies by 0.06 eV per atom and volumes by 1.7% on average. Its competing phases and elements may have used any of our builds. Put on one zero, their energies agreed within 0.13 meV per atom in nine of ten, but about one magnetic run in fifty ended in another state."}}, "run_times": {"relaxation_and_ground_state": ["The learned potential PET-MAD, first guess at the structure, which DFT may not use (5 atoms): 10 s on 4 vCPUs (Intel Xeon).", "Our DFT code, r²SCAN+rVV10 single point, 5 runs (5 atoms): from 8 s (240 k-points, light settings) to 15 s (640 k-points) on 4 vCPUs (AMD EPYC), summing to 59 s.", "Our DFT code, r²SCAN+rVV10 relaxation, 2 runs (5 atoms): 8 s (280 k-points, 6 steps) and 11 s (640 k-points, 4 steps) on 16 vCPUs (AMD EPYC).", "Our DFT code, r²SCAN+rVV10 single point with band energies (5 atoms, 320 k-points, bands at 286 k-points): 8 s on 16 vCPUs (AMD EPYC).", "Our DFT code, r²SCAN+rVV10 single point with density of states (5 atoms, 140 k-points, 1,120-point k-mesh for the density of states): 16 s on 4 vCPUs (AMD EPYC).", "Our DFT code, r²SCAN+rVV10+SOC single point with density of states (5 atoms, 140 k-points, 1,120-point k-mesh for the density of states): 22 s on 16 vCPUs (AMD EPYC).", "Together these used 19 vCPU-minutes."]}}